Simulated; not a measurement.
{"material": "amorphous SiO₂/largely crystalline HfO₂ with an oxide layer of 75% Nb and 25% La", "family": "dipole layers between amorphous silica and largely crystalline hafnia", "design": {"dopant": "Nb", "codopant": "La", "share": 25}, "added_cations_1e14_per_cm2": {"La": 1.81, "Nb": 5.44}, "method": "Learned potentials made this structure. NEP89 quenched the two films, and PET-MAD relaxed them, and then, with every mass set to 25 u, melted the middle of the stack at 5000 K, held it at 3200 K for 4.5 ps, cooled it to 1400 K in 9 ps and then to 100 K, and relaxed it. r²SCAN at 500 eV (PAW, Γ point, dipole correction) then relaxed it for up to 12 steps, towards 0.12 eV/Å. Atoms tagged 0 stayed where the potentials put them, and those tagged 2 moved as one body. The undoped stacks' and crystalline oxides' values were calculated beforehand in the DFT code, with the same PAW files. A threshold shift is the vacuum step of a blank, which is the same stack with a layer of HfO₂, less this stack's.", "check_against_measurements": "This method missed its check: for six elements, differences between mean shifts were 0.32 V off, where 0.25 was allowed and predicting no change gives 0.44. That supports a large change's direction, and not its size. The other quantities are unchecked. No measured shift was compared for Nb.", "limits": "There is no silicon channel, gate metal or fixed charge, and the layer was put at the interface by hand. The potentials have no explicit long-range electrostatics. PET-MAD's energies favour large dipoles more than r²SCAN's do, so it probably exaggerates differences between layers. The slab's free faces can set its gap. The melt's height is fixed by an assumed volume for each oxide, which the added thickness mostly repeats.", "note": "This is one small glass. Its step scatters from glass to glass by 0.6 to 1.2 V, depending on the layer, so only the mean of many is a prediction. A state's shares are as the DFT code divides it among the atoms, and another division would give other shares.", "zero_of_the_shifts": "The blank only adds HfO₂ to HfO₂, which should shift nothing, yet its vacuum step lies 0.26 ± 0.05 V from that of the stack with no layer, for an unknown cause. So the zero of these shifts is unsure by about that much, and those from the blank were mostly more negative than the measured ones. This layer's mean shift is negative from the blank and positive from the stack with no layer, so the calculation doesn't show which way it moves a threshold.", "threshold_shift_of_all_cells_V": {"mean": -0.256, "standard_error": 0.071, "cells": 127, "mean_from_the_stack_with_no_layer": 0.009}, "r2SCAN": {"vacuum_step_hafnia_less_silica_eV": -1.032, "slab_gap_eV": 3.284, "highest_filled_state_shares": {"O": 0.96, "Si": 0.0, "Hf": 0.04, "La": 0.0, "Nb": 0.0}, "lowest_empty_state_shares": {"O": 0.32, "Si": 0.0, "Hf": 0.05, "La": 0.01, "Nb": 0.62}, "threshold_shift_V": -0.613, "largest_force_left_eV_per_angstrom": 0.079, "dopants": {"La": {"effective_coordination_number": 6.28, "oxygen_bond_angstrom": 2.467, "share_of_its_oxygens_on_Si": 0.23, "share_of_its_oxygens_on_Hf": 0.54}, "Nb": {"effective_coordination_number": 4.54, "oxygen_bond_angstrom": 1.918, "share_of_its_oxygens_on_Si": 0.19, "share_of_its_oxygens_on_Hf": 0.58}}, "Si_O_Si_bridges": 45, "oxygens_on_one_Si": 6, "O_O_bonds": 0}, "structure_from_the_learned_potentials": {"cell_angstrom": [10.5, 10.5, 30.0], "elements": "O O O O O O Si Si Si O O O Si O Si Si Si Si O O O O O Si O O O Si O O Si O O O Si O O O Si O O Si O O O O O Si Si O Si O O O O O Si O O Si O Si O Si Si Si O O Si O O O O Hf Hf O Hf Hf O O Hf O O O Hf O O O O O O O Hf O Hf O O O O O Hf Hf O O O Hf Hf Hf O Hf O Hf O O O Hf O Hf O O O O O Hf O O O O O Hf O O Hf O Hf O O O Hf O O Hf Hf O O O O La O Nb O O O Nb O O O Nb O O O O Nb O Nb Nb La O O O", "tags": "11001100000011010001100001110101101101101100000100001011100001010101011112222112122221212122212121222122211211112112121221211112221211111111221211111111111111111111111111", "positions_angstrom": [[2.485, 2.332, 11.53], [4.168, 0.019, 10.3], [2.245, 6.961, 6.172], [9.739, 0.756, 5.386], [10.405, 10.263, 15.286], [6.563, 10.29, 10.684], [4.377, 3.445, 6.954], [8.325, 4.834, 6.734], [2.793, 5.748, 7.101], [3.972, 4.904, 6.322], [1.731, 2.239, 9.024], [9.006, 8.667, 5.714], [2.879, 1.224, 12.67], [2.784, 10.138, 12.276], [6.05, 4.673, 8.962], [7.842, 0.384, 11.438], [5.438, 9.182, 6.79], [8.047, 7.608, 6.511], [8.058, 1.578, 7.157], [3.562, 4.174, 13.15], [10.48, 9.311, 12.588], [2.16, 9.079, 7.923], [0.265, 2.458, 6.962], [9.608, 6.411, 8.745], [4.755, 3.789, 8.514], [7.051, 4.038, 10.045], [3.712, 7.985, 10.615], [10.479, 10.071, 11.154], [3.973, 8.956, 6.115], [8.732, 4.328, 12.092], [6.451, 1.424, 7.034], [7.896, 1.978, 11.266], [0.822, 5.049, 12.398], [10.213, 9.863, 7.593], [10.105, 4.778, 11.324], [0.191, 3.567, 10.446], [1.187, 9.284, 5.515], [5.413, 5.98, 9.742], [4.891, 3.189, 13.44], [9.506, 5.06, 7.847], [9.672, 5.994, 10.321], [2.484, 5.33, 12.532], [5.422, 9.258, 8.433], [1.712, 4.614, 7.572], [3.032, 2.526, 6.84], [6.487, 8.022, 6.384], [5.645, 2.652, 6.322], [3.876, 6.515, 9.948], [9.346, 2.083, 6.296], [3.34, 6.514, 8.413], [2.411, 8.58, 6.387], [6.914, 4.845, 7.581], [8.084, 0.11, 13.018], [8.411, 7.38, 8.12], [0.879, 9.334, 10.075], [8.977, 10.084, 10.601], [1.207, 2.322, 10.536], [0.404, 7.352, 8.516], [8.251, 6.157, 5.797], [1.647, 2.975, 7.595], [6.047, 0.08, 6.231], [3.94, 9.355, 11.433], [5.942, 1.275, 8.567], [7.435, 3.493, 11.516], [10.173, 9.781, 5.972], [5.543, 10.494, 9.463], [8.738, 3.546, 5.812], [1.87, 1.314, 13.933], [0.667, 8.96, 8.537], [6.156, 3.581, 12.498], [7.418, 9.47, 15.48], [4.385, 1.666, 13.11], [7.791, 8.058, 13.44], [1.944, 4.524, 23.082], [8.942, 4.517, 23.088], [0.193, 0.382, 22.79], [0.198, 7.107, 24.183], [7.166, 8.675, 20.379], [3.604, 9.25, 18.758], [7.196, 5.632, 22.803], [9.606, 2.196, 17.725], [7.196, 0.383, 22.797], [5.447, 5.963, 24.614], [0.177, 3.104, 22.599], [3.694, 1.854, 24.183], [5.726, 7.175, 20.109], [1.943, 0.714, 24.6], [3.337, 6.482, 19.69], [5.441, 3.152, 24.568], [2.003, 9.316, 20.86], [1.953, 8.407, 24.546], [3.712, 8.356, 22.595], [0.189, 1.855, 24.182], [0.363, 3.943, 18.822], [3.703, 7.109, 24.182], [9.165, 4.491, 20.852], [8.948, 8.404, 24.56], [5.554, 0.881, 16.842], [1.949, 5.967, 24.606], [1.936, 3.154, 24.549], [5.448, 9.769, 23.078], [0.006, 8.354, 20.461], [8.944, 0.709, 24.608], [3.697, 0.383, 22.788], [5.453, 8.405, 24.558], [4.188, 2.208, 17.26], [10.376, 8.8, 16.865], [5.447, 4.518, 23.091], [3.382, 4.005, 18.744], [3.461, 2.969, 20.522], [1.929, 4.244, 20.946], [5.142, 5.437, 19.146], [5.439, 0.709, 24.606], [8.946, 9.604, 20.958], [0.516, 6.525, 19.794], [7.192, 1.855, 24.19], [3.885, 1.5, 19.129], [8.944, 9.768, 23.081], [1.84, 8.388, 16.444], [8.951, 5.962, 24.612], [3.702, 3.104, 22.602], [0.57, 9.292, 18.758], [3.7, 5.631, 22.798], [2.118, 0.237, 19.069], [1.686, 5.512, 16.836], [5.136, 4.253, 20.733], [4.289, 7.028, 17.212], [8.935, 3.152, 24.566], [7.19, 3.102, 22.605], [1.946, 9.773, 23.075], [5.319, 4.032, 17.417], [0.194, 5.63, 22.797], [3.921, 8.238, 20.503], [1.75, 1.651, 20.492], [0.087, 2.982, 20.578], [9.006, 4.235, 17.437], [9.083, 0.088, 17.41], [9.706, 6.967, 17.472], [1.844, 5.349, 18.795], [5.409, 9.581, 20.983], [0.192, 8.354, 22.597], [7.2, 7.109, 24.19], [9.13, 5.597, 19.132], [7.202, 8.353, 22.6], [5.095, 8.992, 12.538], [0.022, 2.652, 15.802], [5.489, 6.714, 14.373], [10.156, 5.531, 15.596], [2.505, 6.334, 13.774], [9.237, 9.304, 14.001], [7.7, 5.009, 15.351], [4.713, 9.118, 15.406], [8.628, 7.299, 20.067], [7.212, 0.004, 17.025], [3.017, 5.595, 11.007], [2.719, 2.87, 16.047], [0.384, 1.114, 11.212], [6.026, 8.36, 14.068], [7.115, 5.36, 18.446], [9.32, 1.864, 19.63], [2.923, 0.381, 16.854], [9.842, 7.8, 15.046], [7.176, 4.069, 16.757], [6.874, 9.409, 18.482], [3.61, 8.733, 16.852], [1.448, 1.489, 15.764], [3.72, 5.362, 15.481], [0.924, 1.302, 17.784], [7.688, 2.163, 16.876], [5.243, 3.396, 15.0]]}, "structure_after_r2SCAN": {"cell_angstrom": [10.5, 10.5, 30.0], "elements": "O O O O O O Si Si Si O O O Si O Si Si Si Si O O O O O Si O O O Si O O Si O O O Si O O O Si O O Si O O O O O Si Si O Si O O O O O Si O O Si O Si O Si Si Si O O Si O O O O Hf Hf O Hf Hf O O Hf O O O Hf O O O O O O O Hf O Hf O O O O O Hf Hf O O O Hf Hf Hf O Hf O Hf O O O Hf O Hf O O O O O Hf O O O O O Hf O O Hf O Hf O O O Hf O O Hf Hf O O O O La O Nb O O O Nb O O O Nb O O O O Nb O Nb Nb La O O O", "tags": "11001100000011010001100001110101101101101100000100001011100001010101011112222112122221212122212121222122211211112112121221211112221211111111221211111111111111111111111111", "positions_angstrom": [[2.436, 2.437, 11.538], [4.099, 0.076, 10.25], [2.245, 6.961, 6.172], [9.739, 0.756, 5.386], [10.102, 10.493, 15.222], [6.493, 10.281, 10.668], [4.377, 3.445, 6.954], [8.325, 4.834, 6.734], [2.793, 5.748, 7.101], [3.972, 4.904, 6.322], [1.731, 2.239, 9.024], [9.006, 8.667, 5.714], [2.797, 1.344, 12.706], [2.712, 10.272, 12.25], [6.05, 4.673, 8.962], [7.767, 0.449, 11.349], [5.438, 9.182, 6.79], [8.047, 7.608, 6.511], [8.058, 1.578, 7.157], [3.508, 4.337, 13.144], [10.357, 9.394, 12.552], [2.16, 9.079, 7.923], [0.265, 2.458, 6.962], [9.608, 6.411, 8.745], [4.755, 3.789, 8.514], [7.074, 4.109, 10.041], [3.71, 8.043, 10.607], [10.414, 10.134, 11.116], [3.973, 8.956, 6.115], [8.71, 4.337, 12.098], [6.451, 1.424, 7.034], [7.809, 2.036, 11.181], [0.787, 5.086, 12.367], [10.213, 9.863, 7.593], [10.07, 4.798, 11.31], [0.159, 3.61, 10.404], [1.187, 9.284, 5.515], [5.402, 5.989, 9.736], [4.825, 3.358, 13.453], [9.506, 5.06, 7.847], [9.629, 6.02, 10.322], [2.427, 5.447, 12.467], [5.422, 9.258, 8.433], [1.712, 4.614, 7.572], [3.032, 2.526, 6.84], [6.487, 8.022, 6.384], [5.645, 2.652, 6.322], [3.879, 6.567, 9.938], [9.346, 2.083, 6.296], [3.34, 6.514, 8.413], [2.411, 8.58, 6.387], [6.914, 4.845, 7.581], [7.952, 0.219, 12.932], [8.411, 7.38, 8.12], [0.831, 9.36, 10.073], [8.926, 10.186, 10.517], [1.181, 2.37, 10.522], [0.404, 7.352, 8.516], [8.251, 6.157, 5.797], [1.647, 2.975, 7.595], [6.047, 0.08, 6.231], [3.855, 9.446, 11.416], [5.942, 1.275, 8.567], [7.392, 3.543, 11.513], [10.173, 9.781, 5.972], [5.489, 10.504, 9.446], [8.738, 3.546, 5.812], [1.714, 1.44, 13.906], [0.667, 8.96, 8.537], [6.092, 3.642, 12.466], [7.184, 9.711, 15.396], [4.273, 1.829, 13.215], [7.586, 8.191, 13.458], [1.472, 4.821, 22.993], [8.469, 4.815, 23.0], [-0.28, 0.68, 22.702], [-0.274, 7.405, 24.095], [6.725, 8.96, 20.288], [3.19, 9.524, 18.71], [6.723, 5.93, 22.715], [9.247, 2.468, 17.586], [6.723, 0.681, 22.709], [4.975, 6.261, 24.526], [-0.295, 3.402, 22.511], [3.222, 2.152, 24.094], [5.298, 7.455, 20.022], [1.47, 1.012, 24.512], [2.92, 6.744, 19.613], [4.969, 3.449, 24.479], [1.557, 9.618, 20.792], [1.48, 8.705, 24.458], [3.239, 8.654, 22.506], [-0.284, 2.153, 24.094], [-0.051, 4.22, 18.709], [3.23, 7.407, 24.094], [8.71, 4.789, 20.744], [8.476, 8.702, 24.472], [5.26, 1.235, 16.982], [1.476, 6.265, 24.518], [1.464, 3.452, 24.461], [4.976, 10.067, 22.99], [-0.457, 8.619, 20.384], [8.472, 1.007, 24.519], [3.225, 0.681, 22.7], [4.98, 8.703, 24.469], [3.817, 2.477, 17.331], [10.061, 9.036, 16.807], [4.975, 4.816, 23.002], [2.969, 4.252, 18.661], [3.004, 3.267, 20.464], [1.465, 4.545, 20.852], [4.745, 5.714, 19.055], [4.967, 1.006, 24.517], [8.491, 9.888, 20.871], [0.082, 6.806, 19.715], [6.719, 2.153, 24.102], [3.458, 1.745, 19.168], [8.471, 10.066, 22.992], [1.537, 8.712, 16.388], [8.478, 6.259, 24.523], [3.23, 3.402, 22.513], [0.159, 9.551, 18.694], [3.227, 5.929, 22.71], [1.691, 0.505, 19.049], [1.355, 5.784, 16.764], [4.686, 4.552, 20.663], [3.933, 7.298, 17.191], [8.463, 3.45, 24.477], [6.718, 3.4, 22.516], [1.474, 10.071, 22.986], [4.926, 4.304, 17.339], [-0.278, 5.928, 22.709], [3.492, 8.496, 20.433], [1.274, 1.954, 20.408], [-0.384, 3.287, 20.475], [8.585, 4.472, 17.319], [8.731, 0.352, 17.328], [9.335, 7.212, 17.395], [1.424, 5.634, 18.738], [4.959, 9.853, 20.897], [-0.28, 8.652, 22.509], [6.728, 7.407, 24.101], [8.67, 5.877, 19.007], [6.729, 8.651, 22.511], [4.964, 9.138, 12.565], [-0.219, 2.952, 15.696], [5.265, 6.96, 14.536], [9.805, 5.706, 15.548], [2.427, 6.545, 13.618], [9.066, 9.46, 13.934], [7.402, 5.302, 15.234], [4.542, 9.422, 15.472], [8.188, 7.585, 19.956], [6.881, 0.27, 16.929], [2.971, 5.651, 10.947], [2.484, 3.14, 15.942], [0.354, 1.166, 11.184], [5.858, 8.566, 14.132], [6.698, 5.642, 18.287], [8.882, 2.172, 19.476], [2.624, 0.691, 16.808], [9.664, 7.981, 14.989], [6.764, 4.298, 16.551], [6.524, 9.663, 18.374], [3.313, 9.019, 16.814], [1.202, 1.764, 15.703], [3.43, 5.603, 15.449], [0.572, 1.55, 17.671], [7.396, 2.408, 16.622], [5.221, 3.662, 14.985]]}, "run_times": ["melt and quench of 2 cells with the learned potential PET-MAD, 64 runs (170 atoms): 2,543 to 5,488 s each on 4 vCPUs (AMD EPYC, Intel Xeon).", "r²SCAN relaxation, 128 runs (170 atoms): 110 to 845 s each on 16 vCPUs (AMD EPYC, Intel Xeon).", "HSE06 single point, 4 runs (170 atoms): 463 to 545 s each on 16 vCPUs (AMD EPYC)."]}